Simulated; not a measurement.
{"formula": "PdPt2Ge4", "space_group": "C2/m", "property": "electric field gradients and quadrupole couplings", "method": {"name": "r²SCAN", "program": "our DFT code", "known_error": "These runs use's own PAW data, which differ from the ground state's."}, "notes": ["The gradients are for atoms at rest. Vzz is the tensor's principal value of largest size. A coupling is the size of eQVzz/h, for the isotope's tabulated quadrupole moment Q (Stone, IAEA, INDC(NDS)-0833, 2021). A site's number counts its element's sites in the structure's order.", "Spin–orbit coupling is left out, which can move the gradients at and beside Pt. In our tests it moved some heavy elements' by next to nothing, and Bi's in Bi₂Se₃ by over half.", "We haven't compared a gradient at Pt with measurement, so the known error doesn't cover it."], "caution": "Some of these results are doubtful; see the notes after them.", "structure": {"cell": {"a": 12.155, "b": 3.589, "c": 6.197, "beta": 116.35}, "sites": [["Pd", "2a", 0, 0, 0], ["Pt", "4i", 0.2588, 0, 0.3064], ["Ge", "4i", 0.0911, 0, 0.4562], ["Ge", "4i", 0.3554, 0, 0.0237]], "relaxed_in": "r²SCAN", "starting_structure": "a calculated one from the Alexandria database"}, "values": {"sites": {"Pd": {"Vzz_1e21_V_per_m2": -4.27, "asymmetry": 0.9, "isotope": "105Pd", "quadrupole_coupling_size_MHz": 68.1, "highest_NQR_line_MHz": 18.3}, "Pt": {"Vzz_1e21_V_per_m2": 10.3, "asymmetry": 0.7, "Vzz_axis": "along b"}, "Ge1": {"Vzz_1e21_V_per_m2": -8.17, "asymmetry": 0.87, "isotope": "73Ge", "quadrupole_coupling_size_MHz": 38.7, "highest_NQR_line_MHz": 6.04}, "Ge2": {"Vzz_1e21_V_per_m2": -6.62, "asymmetry": 1.0, "isotope": "73Ge", "quadrupole_coupling_size_MHz": 31.4, "highest_NQR_line_MHz": 4.78}}}, "ground_state": {"method": "r²SCAN", "program": "our DFT code", "energy_above_hull_meV_per_atom": 43, "magnetic_order": "none"}, "notes_on_the_results": {"notes": ["By Löwdin's projections in our DFT code, Pt's d orbitals hold 8.92 electrons, and dxy + dx²−y² − (dxz + dyz)/2 − dz² is −0.04, with z along the axis of Vzz. These counts move charge from anions to cations, so they compare only between sites with like neighbours, and to about 0.03 electron. A positive imbalance makes Vzz more positive, but uneven p orbitals, which aren't counted, often outweigh it.", "The gradient at Pd and Pt is what is left of large parts that cancel. In our repeats of gradients over 0.3 × 10²¹ V/m² that passed our other checks, our DFT code's and VASP's sizes differed by over a quarter at 3 of 36 sites of Pd.", "At Pd, Ge1 and Ge2, a coarser mesh of k-points may change the gradient by up to a quarter, or by 0.04 × 10²¹ V/m² where it is small.", "Where the asymmetry is near 1, Vzz's sign and axis say little."]}, "run_times": {"this_property": ["Our DFT code, r²SCAN single point with electric field gradients (7 atoms, 3,645 k-points): 21 s on 16 vCPUs (AMD EPYC).", "Our DFT code, r²SCAN single point with electric field gradients on a coarser k-mesh as a check (7 atoms, 1,620 k-points): 2.2 min on 4 vCPUs (Intel Xeon).", "Our DFT code, r²SCAN single point (7 atoms, 768 k-points): 13 s on 16 vCPUs (AMD EPYC).", "Together these used 18 vCPU-minutes."]}}